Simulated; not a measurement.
{"formula": "LiF", "space_group": "Fm-3m", "property": "relaxed structure and ground state", "method": {"name": "r²SCAN+D3", "program": "dft", "in_general": "The crystal is relaxed with density functional theory in a plane-wave PAW code, using r²SCAN+D3, with spin. That is r²SCAN, a meta-GGA functional, with the D3(BJ) correction for dispersion forces. DFT starts from a learned potential's guess (PET-MAD or PET-OMat) where that lies near the starting structure, and from the starting structure too where the guess goes far. A few collinear magnetic orders are tried wherever a moment survives, and the relaxation keeps the starting symmetry unless such an order lowers it. All this is at 0 K, for perfectly ordered crystals, without zero-point energy, spin–orbit coupling or a Hubbard U. D3 adds an attraction between pairs of atoms, whose strength goes by their elements and their numbers of neighbours. It is used with Becke–Johnson damping and without its three-body term. D4 has one, but its pair terms differ too, since they depend on charges and have other fitted numbers. In the binding between layers, chains or molecules, that difference outweighed the triples in about half of 38 crystals that we compared. For some elements the pairs' strength can change abruptly with the number of neighbours, which put steps of up to 75 meV per atom in the energies of their measured crystals as we scaled the cells. Such steps turned up with Cr, Mn, Fe, Co, Ni, Ge, Mo, Tc, Ru, Pd, In, Sn, W, Re, Tl and Pb, though seldom with some of them."}, "structure": {"cell": {"a": 3.959}, "sites": [["Li", "4a", 0, 0, 0], ["F", "4b", 0.5, 0.5, 0.5]], "relaxed_in": "r²SCAN+D3", "starting_structure": "a measured one from the Crystallography Open Database", "before_relaxation": {"space_group": "Fm-3m", "cell": {"a": 4.028}, "sites": [["Li", "4a", 0, 0, 0], ["F", "4b", 0.5, 0.5, 0.5]]}}, "values": {"volume_Å3_per_atom": 7.76, "density_g_per_cm3": 2.78, "formation_energy_eV_per_atom": -3.219, "band_gap_eV": 10.55, "least_direct_gap_eV": 10.55, "magnetic_order": "none"}, "measured": ["Measured at an unlisted temperature: a = 4.028 Å (Ott, Zeitschrift für Kristallographie, 1926; COD 1010990). Cells that old were often given in kX units, and so may be 0.2% too short. The relaxed volume is 5.0% smaller."], "notes_on_the_results": {"notes": ["Relaxed LiF: space group Fm-3m, 2 atoms in the primitive cell, 7.76 Å³ per atom, 2.78 g/cm³", "Neighbours: Li has 6 F at 1.98 Å [LiF₆ octahedron]. F has 6 Li at 1.98 Å. The shortest Li–Li distance is 2.80 Å.", "Formation energy: −3.219 eV per atom, from bcc Li (space group Im-3m) and F₂ molecules.", "Magnetism: no moments survive from a start with parallel spins.", "Band gap (r²SCAN+D3): 10.55 eV, direct, at Γ."]}, "run_times": {"this_calculation": ["r²SCAN+D3 single point, 2 runs (2 atoms): 2 s (13×13×13 k-mesh) and 3 s (8×8×8 k-mesh, spin-polarised) on 4 vCPUs (Intel Xeon).", "r²SCAN+D3 relaxation (2 atoms, 8×8×8 k-mesh, 5 steps): 4 s on 4 vCPUs (Intel Xeon).", "r²SCAN+D3 single point with band energies, 2 runs (2 atoms, 8×8×8 k-mesh): 1 s (bands at 9 k-points) and 2 s (bands at 132 k-points) on 4 vCPUs (Intel Xeon).", "s-dftd3, D3 dispersion energies at several volumes (2 atoms): 1 s on 4 vCPUs (AMD EPYC).", "Together these used 52 vCPU-seconds."]}}